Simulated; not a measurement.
{"formula": "Sr2CuPtO6", "space_group": "P2_1/c", "property": "Bader charges", "method": {"name": "r²SCAN+U (U = 3 eV on Cu), with Bader's analysis of the density", "program": "our DFT code", "known_error": "In our tests on over 100 crystals, our DFT code's and VASP's mean charges of an element differed by 0.01 e in the median, and by about 0.3 e at most, in perchlorates, where our DFT code's match a calculation with all the electrons."}, "notes": ["A Bader charge is not an oxidation state: in a salt it's usually smaller, and in an alloy it also counts how the atoms share the space.", "Our own script averages the atoms' charges, and gives any maximum of the density on a bond between two like atoms of a non-metal or metalloid to those atoms.", "Electrons between the atoms, as in an electride, count as an atom's unless the density has a maximum there.", "The values leave out spin–orbit coupling.", "The remaining notes are on the crystal's structure and ground state.", "The magnetic orders were compared without spin–orbit coupling, which is strong on Pt, and can change which is lowest.", "r²SCAN+U can choose the wrong magnetic order, or give one to a crystal that really has none."], "caution": "The crystal's structure or ground state is in some doubt; see the notes after the results.", "values": {"mean_charges_e": {"Sr": 1.64, "Cu": 1.31, "Pt": 1.88, "O": -1.08}, "mean_basin_volumes_Å3": {"Sr": 15.5, "Cu": 8.4, "Pt": 11.1, "O": 12.1}}, "structure": {"cell": {"a": 5.742, "b": 5.621, "c": 9.518, "beta": 126.6}, "sites": [["Sr", "4e", 0.25, 0.0229, 0.749], ["Cu", "2a", 0, 0, 0], ["Pt", "2d", 0.5, 0, 0.5], ["O", "4e", 0.1756, 0.0087, 0.2481], ["O", "4e", 0.2793, 0.7215, 0.0378], ["O", "4e", 0.3202, 0.2365, 0.0373]], "relaxed_in": "r²SCAN+U (U = 3 eV on Cu)", "starting_structure": "a calculated one from the Alexandria database"}, "ground_state": {"method": "r²SCAN+U", "program": "our DFT code", "energy_above_hull_meV_per_atom": 61, "magnetic_order": "ferromagnetic"}, "notes_on_the_results": {"notes": ["The remaining notes are on the crystal's structure and ground state.", "The crystal comes out as a metal with its U, which suits insulators: a U favours moments, and an order of charges or orbitals that would open a gap can be missed.", "Spin–orbit coupling takes the ground state's density of states at the Fermi level from 0.36 to 0.23 per eV per atom."]}, "run_times": {"this_property": ["Our DFT code, r²SCAN+U single point with Bader charges (20 atoms, 392 k-points, spin-polarised): 1.7 min on 16 vCPUs (AMD EPYC)."]}}